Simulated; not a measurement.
{"formula": "CuMnCr4Se8", "space_group": "F-43m", "property": "surface energy and work function", "of": {"face": "(3 1 1)", "terminations": ["Se (out of 3 Se), with Cr at 0.73 Å, 3 Se at 1.44 Å and Se at 1.67 Å beneath it as cut", "2 Se (out of 3 Se), with Se at 0.17 Å beneath it as cut"]}, "method": {"name": "r²SCAN on a slab", "program": "dft", "known_error": "In our r²SCAN tests on four faces of Fe and Ni, work functions were 0.25 to 1.0 eV too low, and Fe's mean surface energy matched measurement; other magnets' are untested."}, "notes": ["The slab was started in the crystal's magnetic order, and no other was tried at the face.", "The surface stress is rough: in our test on one face of a metal, it went from 0.8 to 1.9 N/m with the mesh and the thickness.", "The moments are sizes, for each element's outermost atoms, however deep those lie. Each is within a sphere whose radius is about 0.4 of its atom's shortest bond, so a change in that bond at the face changes the value by that alone.", "The cut shares one plane's atoms unevenly between the two sides, and a face that ends in a whole plane can have very different values.", "The cut breaks 8.7 Cr–Se (2.53 to 2.55 Å), 2.2 Cu–Se (2.41 Å) and 1.1 Mn–Se (2.46 Å) bonds per nm², for the two new faces together.", "The slab's two sides differ, so its energy and stress are their means, and any pair of numbers is in the order of the terminations.", "The slab is bare and stoichiometric. A learned potential (PET-OMat) chose its cut and starting positions, from which r²SCAN relaxed it, with its middle held. A reconstruction may have been missed, and no other thickness was tried.", "The remaining notes are on the crystal's structure and ground state.", "Without a U, r²SCAN can turn an insulating sulfide or selenide with moments into a metal, as r²SCAN did GaV₄S₈ in our tests, though most such metals had no gap in HSE06 either.", "r²SCAN can give a metal moments that are too large, or that the real one lacks, and can choose the wrong order."], "caution": "Some of these results are doubtful; see the notes after them.", "structure": {"cell": {"a": 10.514}, "sites": [["Cu", "4a", 0, 0, 0], ["Mn", "4c", 0.25, 0.25, 0.25], ["Cr", "16e", 0.6271, 0.6271, 0.6271], ["Se", "16e", 0.3851, 0.3851, 0.3851], ["Se", "16e", 0.8675, 0.8675, 0.8675]], "relaxed_in": "r²SCAN", "starting_structure": "a guess, made by putting other elements into another crystal's structure, and relaxing or resizing it with learned potentials", "slab": {"atoms": 56, "thickness_A": 12.7, "surface_cell": {"a": 7.43, "b": 12.88, "gamma": 106.8}}}, "values": {"mean_surface_energy_J_per_m2": 0.7, "work_function_eV": [5.69, 5.54], "mean_tensile_surface_stress_averaged_over_directions_N_per_m": 0.4, "outer_atoms_move_out_from_slab_middle_A": [{"Se": -0.05}, {"Se": 0.04}], "moment_within_spheres_of_topmost_atoms_μB": [{"Cr": 2.56, "Mn": 4.21}, {"Cr": 2.94, "Mn": 4.18}], "their_moment_within_spheres_in_the_crystal_μB": [{"Cr": 2.97, "Mn": 4.1}, {"Cr": 2.97, "Mn": 4.1}]}, "ground_state": {"method": "r²SCAN", "program": "dft", "energy_above_hull_meV_per_atom": 1, "magnetic_order": "ferromagnetic"}, "notes_on_the_results": {"notes": ["Relaxing moves Mn atoms by up to 1.8 Å, so the values are of a face that has rearranged, and may no longer end as it was cut.", "Another cut of this face gives 0.66 J/m², as the mean of its two sides.", "The remaining notes are on the crystal's structure and ground state.", "The Mn ions lie on a symmetry axis and, by a rough count from the net moment, may have their d level partly filled, and no run started from a Jahn–Teller distortion that alternates from ion to ion. So r²SCAN could have missed a gap that needs such a distortion, or an order of the orbitals or charges.", "The ground state's Fermi level lies about 0.5 eV below a gap of about 0.5 eV, with 1 hole between them for every 14 atoms."]}, "run_times": {"this_property": ["The learned potential PET-OMat, first guess at the structure, which DFT may not use (14 atoms): 12 s on 4 vCPUs (AMD EPYC).", "The learned potential PET-OMat, screening and relaxations of candidate slabs, 3 runs (at most 96 atoms): from 65 s (1 face) to 3.0 min (7 faces) on 16 vCPUs (Intel Xeon), summing to 6.0 min.", "r²SCAN relaxation in a fixed cell, 5 runs (spin-polarised, cell with vacuum): from 31 s (28 atoms, 25 k-points, 4 steps) to 13 min (56 atoms, 15 k-points, 5 steps) on 16 vCPUs, summing to 29 min.", "r²SCAN single point, 10 runs (spin-polarised): from 1.7 min (28 atoms, 64 k-points, cell with vacuum) to 12 min (56 atoms, 40 k-points, cell with vacuum) on 16 vCPUs, summing to 53 min.", "Together these used 24 vCPU-hours.", "These runs were for 5 cuts of its faces together."]}}